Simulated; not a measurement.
{"formula": "MgHgTe2", "space_group": "Pmn2_1", "property": "electric field gradients and quadrupole couplings", "method": {"name": "r²SCAN+rVV10", "program": "dft", "known_error": "These runs use's own PAW data, which differ from the ground state's."}, "notes": ["The gradients are for atoms at rest. Vzz is the tensor's principal value of largest size. A coupling is the size of eQVzz/h, for the isotope's tabulated quadrupole moment Q (Stone, IAEA, INDC(NDS)-0833, 2021). A site's number counts its element's sites in the structure's order.", "Spin–orbit coupling is left out, which can move the gradients at and beside Hg and Te. In our tests it moved some heavy elements' by next to nothing, and Bi's in Bi₂Se₃ by over half.", "We haven't compared a gradient at Hg with measurement, so the known error doesn't cover it.", "The remaining notes are on the crystal's structure and ground state.", "Without spin–orbit coupling, a narrow gap in r²SCAN+rVV10 of a compound of Sb, Te, Hg or Tl can be too wide as well as too narrow.", "With spin–orbit coupling a gap in r²SCAN+rVV10 is usually too narrow, so it needn't be nearer the real one than the gap without."], "caution": "Some of these results are doubtful; see the notes after them.", "values": {"sites": {"Mg": {"Vzz_1e21_V_per_m2": -0.123, "asymmetry": 0.83, "isotope": "25Mg", "quadrupole_coupling_size_MHz": 0.59, "highest_NQR_line_MHz": 0.16}, "Hg": {"Vzz_1e21_V_per_m2": -1.65, "asymmetry": 0.66, "Vzz_axis": "towards a neighbouring Te", "isotope": "201Hg", "quadrupole_coupling_size_MHz": 15.5, "highest_NQR_line_MHz": 8.27}, "Te1": {"Vzz_1e21_V_per_m2": -17.7, "asymmetry": 0.02}, "Te2": {"Vzz_1e21_V_per_m2": 16.7, "asymmetry": 0.04}}}, "structure": {"cell": {"a": 4.598, "b": 9.135, "c": 6.483}, "sites": [["Mg", "2a", 0, 0.1231, 0], ["Hg", "2a", 0, 0.6255, 0.0043], ["Te", "2a", 0, 0.3714, 0.2505], ["Te", "2a", 0, 0.8793, 0.2586]], "relaxed_in": "r²SCAN+rVV10", "starting_structure": "a calculated one from the Alexandria database"}, "ground_state": {"method": "r²SCAN+rVV10", "program": "dft", "energy_above_hull_meV_per_atom": 12, "magnetic_order": "none"}, "notes_on_the_results": {"notes": ["Where the asymmetry is near 1, Vzz's sign and axis say little."]}, "run_times": {"this_property": ["r²SCAN+rVV10 single point with electric field gradients (8 atoms, 140 k-points): 14 s on 4 vCPUs (Intel Xeon)."]}}